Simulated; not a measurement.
{"formula": "SnSe", "space_group": "Cmcm", "property": "surface energy and band edges", "of": {"face": "(1 1 1)", "termination": "SnSe, with SnSe at 0.67 Å beneath it as cut"}, "method": {"name": "r²SCAN+rVV10 on a slab, with HSE06 for the band edges that are marked so", "program": "dft", "known_error": "In our tests on ten faces, ionisation energies were on average 0.4 eV off in HSE06 and 0.8 in r²SCAN, and up to 1.1 and 1.7 too low (MgO), and seven faces' affinities 0.3 and 0.4 eV off on average, and up to 0.9 and 1.2; the surface energy is untested."}, "notes": ["Layers, chains or molecules can stay where the learned potential left them, with forces under the limit, so the outer atoms' moves are unsure.", "The cut breaks 11.0 Sn–Se (3.01 Å) bonds per nm², for the two new faces together.", "The slab is bare and stoichiometric. A learned potential (PET-OMat) chose its cut and starting positions, from which r²SCAN+rVV10 relaxed it, with its middle held. A reconstruction may have been missed.", "The values leave out spin–orbit coupling.", "The remaining notes are on the crystal's structure and ground state.", "A real form can lie above another if it is made at high pressure or temperature. DFT can also misrank two forms, as r²SCAN puts rutile above anatase, and hcp Co above bcc."], "caution": "Some of these results are doubtful; see the notes after them.", "structure": {"cell": {"a": 4.249, "b": 11.787, "c": 4.224}, "sites": [["Sn", "4c", 0, 0.1252, 0.25], ["Se", "4c", 0, 0.3547, 0.25]], "relaxed_in": "r²SCAN+rVV10", "starting_structure": "a measured one from the Crystallography Open Database", "slab": {"atoms": 28, "thickness_A": 20.3, "surface_cell": {"a": 5.99, "b": 6.26, "gamma": 76.1}}}, "values": {"surface_energy_J_per_m2": 0.32, "ionisation_energy_eV": 4.59, "electron_affinity_eV": 4.31, "ionisation_energy_hse06_eV": 4.65, "electron_affinity_hse06_eV": 4.17, "gap_at_face_eV": 0.29, "tensile_surface_stress_averaged_over_directions_N_per_m": -0.5, "outer_atoms_move_out_from_slab_middle_A": {"Se": -0.01, "Sn": -0.15}}, "measured": ["Measured on SnSe (orthorhombic (GeS-type, Pnma)): electron affinity 4.03 eV ((100) face, photoemission plus optical absorption).", "Measured on SnSe (orthorhombic (GeS-type, Pnma)): ionisation energy 4.92 eV ((100) face, XPS secondary cut-off)."], "ground_state": {"method": "r²SCAN+rVV10", "program": "dft", "energy_above_hull_meV_per_atom": 20, "magnetic_order": "none"}, "notes_on_the_results": {"notes": ["The surface stress isn't converged with thickness: a thinner slab gives -0.3 N/m.", "The remaining notes are on the crystal's structure and ground state.", "The crystal lies 20 meV per atom above another structure of this formula, one from the Materials Project in space group Pnma.", "In r²SCAN+rVV10, a gap as narrow as this crystal's is often half the real one, or less."]}, "run_times": {"this_property": ["The learned potential PET-OMat, first guess at the structure, which DFT may not use (4 atoms): 7 s on 4 vCPUs (Intel Xeon).", "The learned potential PET-OMat, screening and relaxations of candidate slabs, 3 runs (at most 128 atoms): from 26 s (1 face) to 78 s (13 faces) on 16 vCPUs, summing to 2.4 min.", "r²SCAN+rVV10 relaxation in a fixed cell, 6 runs (cell with vacuum): from 10 s (12 atoms, 36 k-points, 4 steps) to 62 s (40 atoms, 12 k-points, 9 steps) on 16 vCPUs (AMD EPYC), summing to 3.2 min.", "r²SCAN+rVV10 single point, 7 runs: from 10 s (4 atoms, 294 k-points) to 26 s (16 atoms, 49 k-points, cell with vacuum) on 4 vCPUs (AMD EPYC), summing to 1.9 min.", "r²SCAN+rVV10 single point, 5 runs (cell with vacuum): from 14 s (28 atoms, 9 k-points) to 33 s (40 atoms, 20 k-points) on 16 vCPUs (AMD EPYC), summing to 1.8 min.", "r²SCAN+rVV10 single point with band energies, 3 runs (cell with vacuum): from 18 s (16 atoms, 49 k-points, bands at 39 k-points) to 67 s (40 atoms, 20 k-points, bands at 29 k-points) on 16 vCPUs (AMD EPYC), summing to 2.0 min.", "r²SCAN+rVV10 single point with band energies, 2 runs (4 atoms, bands at 1 k-point): 8 s (189 k-points) and 8 s (192 k-points) on 4 vCPUs (AMD EPYC).", "HSE06 single point with band energies, 3 runs (4 atoms, 189 k-points): from 12 s to 19 s (both of those: bands at 9 k-points) on 16 vCPUs (AMD EPYC), summing to 48 s.", "HSE06 single point, 3 runs (cell with vacuum): from 86 s (12 atoms, 16 k-points) to 10 min (28 atoms, 9 k-points) on 16 vCPUs (AMD EPYC), summing to 20 min.", "Together these used 8.1 vCPU-hours.", "These runs were for 3 cuts of its faces together."]}}